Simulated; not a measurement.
{"material": "amorphous SiO₂/largely crystalline HfO₂ with an oxide layer of Th, at 10.9×10¹⁴ cations/cm²", "family": "thinner and thicker dipole layers between amorphous silica and largely crystalline hafnia", "design": {"dopant": "Th", "codopant": null, "share": 50, "cations": 12}, "added_cations_1e14_per_cm2": {"Th": 10.88}, "method": "Learned potentials made this structure. NEP89 quenched the two films, and PET-MAD relaxed them, and then, with every mass set to 25 u, melted the middle of the stack at 5000 K, held it at 3200 K for 4.5 ps, cooled it to 1400 K in 9 ps and then to 100 K, and relaxed it. r²SCAN at 500 eV (PAW, Γ point, dipole correction) then relaxed it for up to 12 steps, towards 0.12 eV/Å. Atoms tagged 0 stayed where the potentials put them, and those tagged 2 moved as one body. The undoped stacks' and crystalline oxides' values were calculated beforehand in the DFT code, with the same PAW files. A threshold shift is the vacuum step of a blank, which is the same stack with a layer of HfO₂, less this stack's. The blank's layer has as many cations as this one. What HSE06 adds to the blank is taken from a blank with eight. No cell was tested for whether bonds still join the silica to the hafnia.", "check_against_measurements": "At this dose the method failed its check. With La, Al and Y, mean shifts from the blank were 0.37 V off, where predicting no shift gives 0.29, though the three came out in the measured order. From the stack with no layer, which wasn't the check's zero, they were 0.20 V off. The measured values were interpolated or scaled from other doses, and the other elements and quantities are unchecked at this one. No measured shift was compared for Th.", "limits": "There is no silicon channel, gate metal or fixed charge, and the layer was put at the interface by hand. The potentials have no explicit long-range electrostatics. PET-MAD's energies favour large dipoles more than r²SCAN's do, so it probably exaggerates differences between layers. The slab's free faces can set its gap. The melt's height is fixed by an assumed volume for each oxide, which the added thickness mostly repeats.", "note": "This is one small glass. Its step scatters from glass to glass by 0.6 to 1.2 V, depending on the layer, so only the mean of many is a prediction. A state's shares are as the DFT code divides it among the atoms, and another division would give other shares.", "zero_of_the_shifts": "The blank only adds HfO₂ to HfO₂, which should shift nothing, yet its vacuum step lies 0.41 ± 0.05 V from that of the stack with no layer, for an unknown cause. So the zero of these shifts is unsure by about that much, and those from the blank were mostly more negative than the measured ones.", "threshold_shift_of_all_cells_V": {"mean": -0.515, "standard_error": 0.069, "cells": 127, "mean_from_the_stack_with_no_layer": -0.105}, "r2SCAN": {"vacuum_step_hafnia_less_silica_eV": -1.489, "slab_gap_eV": 4.015, "highest_filled_state_shares": {"O": 0.95, "Si": 0.0, "Hf": 0.03, "Th": 0.01}, "lowest_empty_state_shares": {"O": 0.45, "Si": 0.0, "Hf": 0.53, "Th": 0.01}, "threshold_shift_V": 0.391, "largest_force_left_eV_per_angstrom": 0.149, "dopants": {"Th": {"effective_coordination_number": 5.67, "oxygen_bond_angstrom": 2.346, "share_of_its_oxygens_on_Si": 0.42, "share_of_its_oxygens_on_Hf": 0.52}}, "Si_O_Si_bridges": 39, "oxygens_on_one_Si": 18, "O_O_bonds": 0}, "structure_from_the_learned_potentials": {"cell_angstrom": [10.5, 10.5, 32.0], "elements": "O O Si O Si Si Si O O O O Si O O O O O O O Si O Si O Si O Si Si O O Si O Si O O O O O Si O O Si O Si Si O O Si O O O O Si Si O O O Si O Si O O O O O O O O Si O Si Si O O O O O Hf O O Hf Hf Hf O O Hf O O O O O Hf O O Hf Hf Hf Hf O O O O O Hf O Hf O O O Hf O O O O O O O Hf Hf Hf Hf Hf O Hf Hf O O O O O O Hf O O Hf O O O Hf O O Hf O O O O Th Th O O O O Th Th Th O O O O O Th O O O O O O Th O Th O Th O Th O Th Th O O O O", "tags": "101011100100100101101010100100100100001110111010000001001110011101100010112121111111211222211212121111211221211222221111112121111111211112211111111111111111111111111111111111111111", "positions_angstrom": [[3.622, 1.323, 10.157], [4.858, 1.587, 7.769], [4.734, 6.6, 9.669], [4.294, 5.002, 6.847], [10.169, 10.004, 13.149], [4.399, 0.822, 11.528], [2.715, 5.825, 14.632], [9.667, 4.363, 6.252], [8.791, 8.791, 8.395], [2.381, 7.364, 15.093], [9.619, 6.216, 7.915], [8.195, 3.984, 6.873], [10.348, 7.478, 10.189], [8.882, 0.385, 5.301], [7.023, 5.058, 6.516], [8.692, 9.33, 13.198], [2.601, 3.229, 6.036], [3.372, 0.765, 12.765], [3.818, 3.679, 11.574], [2.325, 1.642, 6.137], [4.188, 5.11, 14.826], [7.65, 1.052, 6.146], [5.169, 9.947, 11.215], [9.894, 7.629, 8.652], [8.614, 1.513, 15.502], [5.708, 5.776, 7.104], [1.197, 8.036, 6.376], [0.341, 5.213, 11.593], [0.794, 8.129, 7.973], [0.125, 5.529, 6.821], [5.565, 7.418, 10.787], [8.999, 10.402, 8.401], [2.305, 1.253, 7.74], [0.971, 8.828, 17.473], [0.942, 1.291, 5.394], [7.701, 0.554, 7.698], [5.988, 5.991, 8.692], [3.509, 1.893, 8.647], [6.203, 8.376, 13.082], [9.192, 3.833, 13.099], [5.366, 3.494, 11.578], [0.524, 9.231, 5.523], [7.189, 9.389, 13.847], [5.089, 8.476, 11.908], [1.338, 2.316, 20.089], [8.339, 3.732, 8.469], [5.694, 4.621, 14.495], [3.242, 3.494, 8.656], [4.696, 9.592, 7.213], [5.389, 7.23, 6.443], [7.774, 2.646, 6.094], [4.857, 0.524, 6.511], [4.173, 8.086, 7.12], [9.724, 0.957, 12.395], [3.883, 7.493, 8.614], [3.593, 0.827, 5.528], [7.825, 3.86, 10.009], [9.57, 5.527, 16.112], [9.318, 5.206, 12.203], [1.544, 5.079, 7.481], [6.196, 0.616, 5.613], [0.858, 9.125, 12.529], [3.423, 6.022, 10.444], [8.369, 5.107, 10.865], [0.556, 6.672, 5.755], [9.28, 0.3, 9.917], [6.035, 4.209, 12.895], [10.387, 0.167, 5.88], [2.803, 8.039, 6.26], [2.924, 4.26, 7.251], [9.669, 1.538, 10.841], [10.269, 0.291, 7.491], [5.193, 2.694, 23.432], [8.624, 0.866, 23.855], [6.226, 4.457, 24.876], [6.475, 3.795, 18.479], [1.951, 6.203, 25.853], [5.123, 6.169, 23.496], [0.209, 8.733, 21.823], [1.51, 5.652, 22.325], [8.401, 6.805, 15.076], [6.104, 2.921, 20.363], [2.774, 2.655, 24.033], [8.665, 7.978, 23.848], [9.636, 0.955, 25.63], [10.127, 6.232, 21.698], [9.326, 3.216, 17.583], [6.224, 0.957, 24.883], [8.422, 2.704, 25.977], [3.281, 7.955, 25.814], [7.114, 6.209, 24.257], [6.599, 0.367, 13.889], [7.753, 1.798, 19.318], [1.952, 9.701, 25.856], [4.237, 7.995, 23.965], [7.115, 2.706, 24.258], [8.97, 4.512, 21.939], [8.42, 6.199, 25.973], [7.509, 6.188, 22.288], [10.032, 7.973, 15.549], [4.981, 6.722, 18.85], [0.259, 1.063, 17.861], [9.638, 4.455, 25.618], [2.17, 6.274, 20.584], [0.817, 6.753, 16.608], [3.277, 0.953, 25.804], [0.2, 2.697, 24.914], [9.46, 0.84, 20.789], [7.115, 9.707, 24.261], [8.597, 4.439, 23.943], [2.61, 6.361, 23.897], [8.42, 9.701, 25.983], [0.199, 6.202, 24.917], [0.198, 9.701, 24.926], [6.224, 7.957, 24.884], [0.912, 4.45, 26.69], [4.24, 4.392, 23.971], [4.193, 0.941, 24.017], [9.926, 2.243, 19.34], [8.82, 7.754, 21.515], [5.791, 6.779, 20.674], [6.185, 3.209, 15.186], [9.637, 7.955, 25.626], [9.967, 10.458, 22.486], [3.279, 4.457, 25.802], [2.89, 9.652, 24.056], [4.433, 9.175, 15.809], [5.272, 9.769, 23.254], [9.238, 4.032, 20.045], [7.467, 7.065, 17.088], [7.672, 10.341, 20.007], [7.848, 9.54, 22.082], [0.911, 0.955, 26.699], [2.054, 2.432, 21.968], [2.365, 0.941, 16.102], [3.041, 4.301, 22.158], [4.179, 2.726, 19.667], [1.95, 2.702, 25.851], [0.91, 7.949, 26.698], [4.386, 7.956, 21.746], [4.542, 9.913, 21.095], [7.633, 10.175, 17.84], [3.515, 0.974, 22.022], [0.903, 1.12, 22.828], [5.976, 0.864, 20.834], [6.917, 1.98, 17.138], [7.717, 2.229, 13.536], [2.294, 3.364, 17.671], [0.507, 2.306, 10.533], [0.265, 10.451, 14.604], [6.034, 8.978, 19.859], [5.855, 8.609, 17.37], [2.775, 9.803, 14.529], [1.162, 8.126, 19.573], [1.345, 2.716, 14.037], [3.041, 9.762, 19.733], [0.441, 3.926, 22.352], [6.719, 5.753, 14.874], [6.205, 3.841, 10.239], [1.738, 3.406, 12.077], [10.351, 6.553, 18.449], [7.406, 3.138, 22.08], [1.661, 5.062, 15.636], [9.152, 8.858, 19.78], [5.11, 0.788, 17.647], [2.313, 5.622, 13.09], [0.731, 2.879, 16.07], [3.589, 8.293, 12.492], [2.951, 1.232, 18.309], [2.375, 6.579, 17.974], [8.411, 5.367, 18.227], [9.028, 6.44, 13.178], [1.683, 7.172, 11.416], [5.645, 1.895, 11.849], [9.653, 9.918, 16.6], [3.436, 4.976, 19.053], [7.706, 6.718, 19.999], [8.33, 2.502, 10.835], [5.347, 4.854, 20.732], [7.465, 8.805, 15.338]]}, "structure_after_r2SCAN": {"cell_angstrom": [10.5, 10.5, 32.0], "elements": "O O Si O Si Si Si O O O O Si O O O O O O O Si O Si O Si O Si Si O O Si O Si O O O O O Si O O Si O Si Si O O Si O O O O Si Si O O O Si O Si O O O O O O O O Si O Si Si O O O O O Hf O O Hf Hf Hf O O Hf O O O O O Hf O O Hf Hf Hf Hf O O O O O Hf O Hf O O O Hf O O O O O O O Hf Hf Hf Hf Hf O Hf Hf O O O O O O Hf O O Hf O O O Hf O O Hf O O O O Th Th O O O O Th Th Th O O O O O Th O O O O O O Th O Th O Th O Th O Th Th O O O O", "tags": "101011100100100101101010100100100100001110111010000001001110011101100010112121111111211222211212121111211221211222221111112121111111211112211111111111111111111111111111111111111111", "positions_angstrom": [[3.575, 1.37, 10.175], [4.858, 1.587, 7.769], [4.738, 6.57, 9.669], [4.294, 5.002, 6.847], [10.423, 10.186, 13.042], [4.466, 0.712, 11.411], [3.02, 5.686, 14.441], [9.667, 4.363, 6.252], [8.791, 8.791, 8.395], [2.691, 7.224, 14.923], [9.619, 6.216, 7.915], [8.195, 3.984, 6.873], [10.354, 7.475, 10.179], [8.882, 0.385, 5.301], [7.023, 5.058, 6.516], [8.776, 9.972, 13.156], [2.601, 3.229, 6.036], [3.576, 0.601, 12.733], [4.09, 3.639, 11.666], [2.325, 1.642, 6.137], [4.521, 5.017, 14.59], [7.65, 1.052, 6.146], [5.042, 9.812, 10.871], [9.894, 7.629, 8.652], [9.09, 1.614, 15.462], [5.708, 5.776, 7.104], [1.197, 8.036, 6.376], [0.471, 5.138, 11.399], [0.794, 8.129, 7.973], [0.125, 5.529, 6.821], [5.619, 7.303, 10.828], [8.999, 10.402, 8.401], [2.305, 1.253, 7.74], [1.484, 8.729, 17.237], [0.942, 1.291, 5.394], [7.701, 0.554, 7.698], [5.988, 5.991, 8.692], [3.509, 1.893, 8.647], [6.351, 8.803, 12.91], [9.304, 3.992, 13.087], [5.594, 3.283, 11.548], [0.524, 9.231, 5.523], [7.328, 9.608, 13.906], [5.18, 8.492, 11.82], [1.795, 2.254, 19.91], [8.339, 3.732, 8.469], [6.082, 4.634, 14.313], [3.242, 3.494, 8.656], [4.696, 9.592, 7.213], [5.389, 7.23, 6.443], [7.774, 2.646, 6.094], [4.857, 0.524, 6.511], [4.173, 8.086, 7.12], [10.246, 1.139, 12.207], [3.883, 7.493, 8.614], [3.593, 0.827, 5.528], [7.941, 3.878, 10.018], [9.892, 5.492, 15.905], [9.492, 5.277, 12.089], [1.544, 5.079, 7.481], [6.196, 0.616, 5.613], [0.906, 9.121, 12.388], [3.426, 5.943, 10.384], [8.444, 5.17, 10.828], [0.556, 6.672, 5.755], [9.322, 0.324, 9.908], [6.39, 3.892, 12.837], [10.387, 0.167, 5.88], [2.803, 8.039, 6.26], [2.924, 4.26, 7.251], [9.907, 1.613, 10.649], [10.269, 0.291, 7.491], [5.721, 2.591, 23.238], [9.168, 0.752, 23.665], [6.763, 4.352, 24.684], [6.83, 3.645, 18.305], [2.489, 6.099, 25.661], [5.674, 6.066, 23.283], [0.728, 8.661, 21.573], [2.032, 5.564, 22.143], [8.711, 6.776, 14.908], [6.589, 2.793, 20.218], [3.306, 2.546, 23.844], [9.208, 7.853, 23.667], [10.174, 0.85, 25.439], [10.65, 6.148, 21.504], [10.051, 3.287, 17.472], [6.762, 0.852, 24.691], [8.96, 2.6, 25.786], [3.818, 7.85, 25.622], [7.651, 6.105, 24.066], [6.764, 0.552, 14.368], [8.235, 1.691, 19.056], [2.489, 9.596, 25.664], [4.774, 7.888, 23.784], [7.652, 2.601, 24.066], [9.51, 4.426, 21.78], [8.958, 6.094, 25.781], [8.042, 6.096, 22.093], [10.372, 7.936, 15.392], [5.442, 6.595, 18.764], [0.658, 0.924, 17.757], [10.176, 4.35, 25.426], [2.684, 6.143, 20.395], [1.173, 6.645, 16.419], [3.814, 0.848, 25.612], [0.737, 2.592, 24.723], [9.907, 0.763, 20.624], [7.652, 9.602, 24.069], [9.123, 4.353, 23.767], [3.152, 6.253, 23.72], [8.957, 9.596, 25.792], [0.736, 6.098, 24.725], [0.736, 9.596, 24.734], [6.761, 7.852, 24.693], [1.449, 4.345, 26.499], [4.772, 4.292, 23.777], [4.728, 0.838, 23.831], [10.379, 2.19, 19.179], [9.337, 7.674, 21.275], [6.29, 6.625, 20.588], [6.71, 3.414, 15.22], [10.174, 7.85, 25.435], [10.506, 10.381, 22.275], [3.816, 4.352, 25.611], [3.415, 9.546, 23.875], [4.731, 9.014, 15.801], [5.8, 9.658, 23.074], [9.587, 3.94, 19.892], [7.73, 6.84, 16.84], [8.158, 10.25, 19.814], [8.354, 9.403, 21.905], [1.448, 0.85, 26.508], [2.631, 2.348, 21.747], [2.744, 0.887, 15.973], [3.564, 4.218, 22.001], [4.59, 2.597, 19.662], [2.488, 2.597, 25.659], [1.447, 7.845, 26.506], [4.855, 7.85, 21.6], [5.048, 9.785, 20.928], [8.005, 10.033, 17.649], [4.032, 0.85, 21.851], [1.442, 1.041, 22.594], [6.5, 0.753, 20.692], [7.199, 1.82, 16.922], [8.166, 2.18, 13.496], [2.919, 3.234, 17.491], [0.665, 2.382, 10.126], [0.574, 10.499, 14.504], [6.512, 8.871, 19.724], [6.204, 8.444, 17.304], [3.083, 9.642, 14.512], [1.716, 7.963, 19.35], [1.525, 2.756, 13.752], [3.542, 9.617, 19.555], [0.971, 3.836, 22.149], [6.972, 5.938, 14.341], [6.34, 3.738, 10.198], [1.952, 3.397, 11.776], [10.731, 6.515, 18.251], [7.952, 3.011, 21.941], [2.026, 4.932, 15.506], [9.638, 8.8, 19.546], [5.479, 0.649, 17.574], [2.461, 5.521, 12.95], [1.168, 2.741, 15.845], [3.746, 8.235, 12.522], [3.347, 1.113, 18.178], [2.772, 6.422, 17.793], [8.834, 5.259, 18.042], [9.432, 6.61, 12.981], [1.703, 7.155, 11.405], [5.802, 1.66, 11.675], [10.08, 9.814, 16.544], [3.949, 4.808, 18.832], [8.164, 6.654, 19.792], [8.572, 2.571, 10.839], [5.901, 4.71, 20.631], [7.77, 8.717, 15.17]]}, "run_times": ["melt and quench of 2 cells with the learned potential PET-MAD, 64 runs (180 atoms): 2,198 to 5,347 s each on 4 vCPUs (AMD EPYC, Intel Xeon).", "r²SCAN relaxation, 127 runs (180 atoms): 214 to 1,680 s each on 16 vCPUs (AMD EPYC, Intel Xeon).", "HSE06 single point, 4 runs (180 atoms): 546 to 1,137 s each on 16 vCPUs (AMD EPYC, Intel Xeon)."]}